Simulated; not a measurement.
{"material": "amorphous Sb₄₀As₁₄Se₄₆", "family": "selector and phase-change alloys", "design": {"base": "Se", "second": "As", "second_percent": 14, "third": "Sb", "third_percent": 40, "fourth": null, "fourth_percent": 0}, "nominal_atomic_percent": {"As": 14.0, "Sb": 40.0, "Se": 46.0}, "method": "One cell of this glass, which learned potentials quenched from the melt and DFT then relaxed. One cell's values scatter about the glass's. The melts were cooled under a load, which was chosen to bring six trial glasses near their measured densities. So fast a quench leaves more disorder than a real glass has, and the composition may really crystallise or unmix. VASP then calculated the cells in r²SCAN+rVV10 at one k-point, without spin. A cell counts as relaxed if no force is over 0.15 eV/Å. A learned potential proposes how the ions follow a strain or a field, and directions in which it slides are pinned. That can leave one cell's modulus a fifth too high. The moduli are Voigt's averages, an upper bound. Neighbours are counted within 0.4 Å of the sum of their covalent radii but not across four-membered rings, and their means are over the atoms. The mean bond length averages each kind of bond's median. The formation energy is from the elements' crystals and molecules, whose runs had their own cutoff and k-meshes, with no correction. The electrons' responses are plain r²SCAN's. The spectrum is of independent electrons on a finer mesh, with the empty bands raised by HSE06's shift. Tauc's line is fitted where α is 100,000 to 400,000 per cm. The index is at 1550 nm, from that spectrum alone. The index leaves out the defects' absorption, below the Tauc gap or under 0.25 eV in r²SCAN. A nearly gapless cell's index can be a fifth from the others'.", "check_against_measurements": {"summary": "Against measurements on chalcogenide films and glasses, this method's mean error, and its root-mean-square error in a change, were: density 3% low and 4% (32 cases, and 1 with no value); Young's modulus 14% low and 20% (32 cases); index 7% high and 11% (18 cases); dielectric constant κ 4% high and 24% (8 cases, and 2 with no value); Tauc gap 22% low and 29% (27 cases). Over amorphous materials of all sorts, they were 1% high and 2% for 50 bond lengths, and 1% high and 13% for 53 coordination numbers. Between like materials the Tauc gap did no better than predicting no change. There were too few cases to judge dielectric constant κ. No formation energy or thermal conductivity was compared.", "properties": {"density": {"bar": "met", "least_change_taken_as_resolved": "10%"}, "Young's modulus": {"bar": "missed, with an error in a change of 20%, against a bar of 13% and 44% for predicting no change", "least_change_taken_as_resolved": "22%"}, "refractive index": {"bar": "missed, with an error in a change of 11%, against a bar of 3.5% and 22% for predicting no change", "least_change_taken_as_resolved": "13%"}, "mean bond length": {"bar": "missed, with an error in a change of 2.7% among films, against a bar of 2% and 22% for predicting no change", "least_change_taken_as_resolved": "4%"}, "mean coordination number": {"bar": "missed, with an error in a change of 13% (15% among films), against a bar of 10% and 69% for predicting no change", "least_change_taken_as_resolved": "17%"}}, "failed": {"Tauc gap, between like materials": "an error in a change of 29%, against a bar of 9% and 24% for predicting no change"}}, "atoms_in_the_cell": {"As": 14, "Sb": 40, "Se": 46}, "density_g_per_cm3": 5.453, "youngs_modulus_gpa": 24.144, "mean_coordination": 2.66, "mean_bond_length_angstrom": 2.659, "formation_energy_ev_per_atom": -0.114, "static_dielectric_constant": 40.65, "refractive_index": 4.054, "tauc_gap_ev": 0.833, "bulk_modulus_gpa": 20.162, "shear_modulus_gpa": 9.283, "electronic_dielectric_constant": 14.605, "hse06_gap_between_levels_at_gamma_ev": 1.066, "failures": [], "structure_from_the_learned_potential": {"cubic_cell_side_angstrom": 14.142, "positions_angstrom": {"As": [[1.156, 2.118, 3.332], [1.035, 3.465, 13.024], [5.456, 12.16, 0.05], [8.519, 13.286, 9.081], [4.112, 7.04, 4.532], [1.522, 4.58, 3.151], [8.128, 13.452, 5.416], [6.067, 13.309, 2.12], [0.711, 1.471, 0.249], [8.242, 1.96, 2.519], [6.36, 1.381, 1.047], [6.865, 1.34, 5.735], [9.223, 8.01, 3.769], [3.26, 10.043, 6.459]], "Sb": [[12.867, 9.978, 12.333], [8.296, 6.967, 0.079], [2.82, 12.396, 0.521], [7.287, 12.362, 11.319], [2.571, 3.386, 10.369], [4.156, 0.201, 4.343], [10.32, 1.026, 9.665], [5.632, 5.005, 9.178], [11.954, 10.151, 5.091], [12.584, 2.056, 3.847], [6.388, 0.86, 8.424], [13.704, 0.099, 6.661], [2.371, 7.129, 1.166], [8.729, 3.26, 6.551], [3.213, 8.862, 11.491], [5.901, 11.872, 5.635], [13.256, 0.216, 12.559], [9.133, 9.296, 10.819], [8.674, 13.446, 2.755], [13.718, 11.471, 2.051], [10.172, 12.024, 14.128], [0.877, 11.99, 9.283], [2.666, 5.037, 5.518], [9.666, 5.254, 10.673], [13.282, 5.666, 3.745], [13.214, 5.236, 13.365], [7.082, 2.179, 12.407], [4.975, 7.996, 6.859], [3.224, 4.469, 0.078], [13.343, 5.753, 9.486], [10.142, 2.224, 0.54], [5.5, 10.89, 9.541], [8.801, 7.35, 7.429], [3.347, 9.564, 3.811], [13.799, 1.568, 9.139], [5.507, 9.539, 0.626], [4.152, 2.333, 2.259], [6.531, 5.909, 3.758], [0.69, 9.272, 6.649], [9.742, 11.645, 7.314]], "Se": [[0.71, 3.876, 8.32], [11.971, 3.911, 10.809], [10.6, 9.401, 8.651], [2.97, 0.774, 13.889], [4.772, 12.975, 8.029], [1.904, 0.811, 10.273], [12.371, 12.616, 3.893], [2.188, 9.345, 13.86], [0.573, 9.399, 9.316], [2.52, 12.648, 3.153], [5.591, 0.205, 11.348], [12.493, 12.756, 8.6], [5.153, 3.726, 4.293], [10.078, 6.683, 1.928], [10.978, 11.657, 11.614], [4.26, 2.932, 8.297], [12.763, 3.875, 5.624], [9.935, 10.304, 3.451], [6.023, 6.084, 1.211], [2.117, 1.638, 5.487], [3.448, 11.444, 11.116], [6.782, 5.34, 6.838], [9.006, 4.209, 13.504], [0.561, 6.683, 6.366], [8.096, 9.602, 0.624], [10.444, 5.475, 8.144], [12.324, 3.845, 1.945], [9.112, 0.469, 12.885], [3.654, 6.679, 8.693], [4.778, 4.206, 12.123], [0.389, 12.11, 12.436], [12.088, 13.713, 0.696], [13.944, 7.019, 0.986], [11.001, 7.477, 5.269], [7.509, 10.303, 7.074], [5.705, 8.701, 12.213], [0.652, 6.399, 11.564], [9.264, 4.337, 4.37], [10.796, 1.386, 7.149], [13.961, 9.299, 3.569], [10.802, 7.699, 11.974], [5.921, 9.954, 3.585], [1.454, 12.457, 6.715], [8.269, 2.862, 9.919], [11.851, 9.967, 0.673], [7.55, 7.399, 9.777]]}}, "structure_relaxed_by_dft": {"cubic_cell_side_angstrom": 14.275, "positions_angstrom": {"As": [[1.386, 2.326, 3.281], [0.916, 3.51, 13.291], [5.709, 12.179, 0.018], [8.509, 13.527, 9.146], [4.117, 7.094, 4.577], [1.559, 4.792, 3.308], [8.054, 13.481, 5.277], [6.271, 13.379, 2.072], [0.788, 1.361, 0.242], [8.769, 1.76, 2.405], [6.684, 1.382, 1.124], [6.873, 1.275, 5.827], [9.43, 7.986, 3.721], [3.321, 10.075, 6.711]], "Sb": [[13.025, 10.029, 12.405], [8.398, 7.027, 0.158], [3.055, 12.63, 0.28], [7.347, 12.427, 11.379], [2.351, 3.576, 10.627], [4.21, 0.214, 4.278], [10.335, 1.133, 9.658], [5.588, 4.996, 9.389], [12.113, 10.211, 5.161], [12.963, 1.989, 3.759], [6.352, 0.839, 8.527], [13.717, 14.264, 6.7], [2.285, 7.175, 1.252], [8.685, 3.321, 6.591], [3.308, 8.883, 11.741], [5.856, 11.909, 5.695], [13.518, 0.222, 12.536], [9.266, 9.318, 10.812], [8.913, 13.354, 2.668], [13.844, 11.572, 2.059], [10.359, 12.067, 14.094], [0.955, 12.166, 9.423], [2.512, 5.34, 5.754], [9.672, 5.303, 10.754], [13.312, 5.634, 3.756], [13.227, 5.316, 13.576], [7.208, 2.209, 12.557], [5.061, 8.002, 6.928], [3.129, 4.548, 0.146], [13.262, 5.925, 9.706], [10.457, 2.176, 0.271], [5.534, 10.97, 9.608], [9.037, 7.549, 7.489], [3.304, 9.601, 4.035], [13.727, 1.769, 9.014], [5.529, 9.569, 0.736], [4.483, 2.448, 2.368], [6.855, 5.814, 3.996], [0.707, 9.461, 6.84], [9.651, 12.204, 7.131]], "Se": [[0.529, 4.116, 8.44], [12.003, 4.001, 11.002], [10.627, 9.469, 8.584], [3.058, 0.902, 13.806], [4.715, 13.061, 8.237], [1.501, 0.951, 10.447], [12.448, 12.69, 3.886], [2.198, 9.407, 14.052], [0.665, 9.527, 9.481], [2.484, 12.998, 2.81], [5.714, 0.159, 11.468], [12.696, 12.873, 8.729], [5.222, 3.788, 4.481], [10.36, 6.748, 1.843], [11.189, 11.724, 11.598], [4.127, 2.948, 8.691], [12.861, 3.752, 5.598], [10.147, 10.278, 3.457], [6.324, 5.973, 1.413], [2.244, 1.635, 5.424], [3.549, 11.454, 11.31], [6.748, 5.304, 7.043], [9.059, 4.162, 13.625], [0.394, 6.856, 6.445], [8.121, 9.567, 0.934], [10.519, 5.498, 8.224], [12.483, 3.802, 1.934], [9.248, 0.542, 12.788], [3.687, 6.741, 8.749], [4.538, 4.42, 12.224], [0.411, 12.181, 12.596], [12.174, 13.824, 0.553], [13.973, 7.096, 1.09], [11.123, 7.51, 5.351], [7.601, 10.519, 7.201], [5.813, 8.682, 12.518], [0.54, 6.477, 11.788], [9.167, 4.418, 4.281], [10.726, 1.195, 7.052], [14.102, 9.423, 3.598], [10.96, 7.712, 11.959], [5.909, 10.062, 3.746], [1.482, 12.583, 6.812], [8.325, 2.934, 9.918], [11.951, 10.044, 0.594], [7.648, 7.505, 9.818]]}}, "run_times": ["melt and quench on a learned NEP in LAMMPS, and an anneal on PET-MAD-S 1.6, 6 runs (100 atoms): 969 to 1,056 s each on 4 vCPUs (AMD EPYC).", "r²SCAN+rVV10 relaxation in VASP, 6 runs (100 atoms): 610 to 2,009 s each on 16 vCPUs (AMD EPYC, Intel Xeon).", "r²SCAN response to a field in VASP, 3 runs (100 atoms): 1,134 to 2,168 s each on 16 vCPUs (Intel Xeon).", "r²SCAN+rVV10 force constants in VASP, 3 runs (100 atoms): 511 to 629 s each on 16 vCPUs (AMD EPYC, Intel Xeon).", "r²SCAN+rVV10 elastic constants in VASP, 6 runs (100 atoms): 760 to 1,451 s each on 16 vCPUs (AMD EPYC, Intel Xeon).", "HSE06 levels in VASP, 4 runs (100 atoms): 166 to 225 s each on 16 vCPUs (AMD EPYC, Intel Xeon).", "r²SCAN optical spectrum in VASP, 4 runs (100 atoms): 588 to 802 s each on 16 vCPUs (AMD EPYC).", "r²SCAN response to a field in VASP, with no result: 8,220 s on 16 vCPUs (AMD EPYC)."]}